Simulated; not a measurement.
{"step": "IrO3* → IrO2* + O*", "face": "Ir(100)", "about": "Part of a network of reactions for the thermal atomic layer deposition of Ir on itself. The slab was cut from the crystal at rev-vdW-DF2's lattice (a = 3.859 Å), and is 7.7 Å thick, with its lowest 60% of atoms held. In rev-vdW-DF2 its surface energy is 22% above that of the lowest face that was tried, (111). In rev-vdW-DF2's tests of this slab with Cl, CO and an adatom, a finer k-mesh than the energies' moved an energy of adsorption by up to 0.009 eV (0.5%), a wider cell (where the site was the same) by 0.02 eV (0.9%), and more held layers by 0.06 eV (3.3%), where the percentages are of those energies' mean size. This face is as it was cut. A real clean Ir(100) takes on a denser, nearly hexagonal top layer, which many adsorbates undo, and which wasn't calculated.", "method": "Plane-wave PAW DFT in our DFT code. rev-vdW-DF2 made the structures and vibrations, from starts that learned potentials proposed, and r²SCAN+rVV10, optB88-vdW and RPBE are single points on those structures. optB88-vdW is close kin to rev-vdW-DF2, so their agreement shows little, and RPBE has no dispersion, so it binds large fragments too weakly. A star marks what is adsorbed. Each fragment is alone in its cell on a clean face, where a film that grows is crowded and rough. Energies are electronic, with no zero-point energy unless they say so. The slab is Ir80, with its lowest 48 atoms held, in a cell of 1.19 nm² by 25 Å, with a dipole correction. Its k-mesh is 2×2 shifted for structures and 3×3 shifted for energies, which are extrapolated from a Gaussian smearing of 0.2 eV. Each energy had a search for lower electronic states. rev-vdW-DF2's also tested for a magnet, and the other methods have spin only where it found one. Wavenumbers are with the slab held still, so by the reduced mass the stretch of a bond to one of its atoms is too low, by up to about half where that atom is much the lighter. Reactants and products are each at their lowest found, and apart, from runs that aren't among those timed here. Atoms count as bonded within 1.22 times the sum of their covalent radii plus 0.1 Å, and hollows of different stacking aren't told apart.", "search": "The learned potential PET-MAD began 18 scans and 40 guesses with the bonds half made, and refined the lowest, which it also tried at 24 other places. Another learned potential climbed from 32 copies of the lowest tops. DFT tried 3 of the lowest paths, and a lower one may exist. Moves between sites and conformers are taken to be faster than the step. One calculator jumped between all these structures, which is the likely cause of any warning on its trajectory's energy.", "known_errors": ["Against 15 barriers of small molecules on Ru, Rh, Ir and NiAl, derived from measurements (three are those of functionals that match molecular beams, one of them RPBE), the mean absolute error was 0.41 eV (46% of the mean size) in rev-vdW-DF2, 0.50 (55%) in r²SCAN+rVV10, 0.35 (39%) in optB88-vdW and 0.16 (18%) in RPBE. On average rev-vdW-DF2 put the 7 from the gas 0.56 eV (77%) too low, the 5 splittings on the surface 0.29 eV (31%) too low and the 3 recombinations 0.28 eV (22%) too high. In rev-vdW-DF2, 29 differences between them of over 0.2 eV (0.87 on average) were 58% off, and 86% had the right sign. So rev-vdW-DF2 missed our pass mark (0.2 eV and 25%, with differences under 50% off and 85% right in sign). RPBE met it. Trends between faces are barely tested. No measured case had a halogen, a precursor or a large ligand, or was on Mo or a silicide.", "In all 26 whole reactions that were checked against tabulated enthalpies (of metal halides, carbonyls and RuO₄), all four methods put the way from the gaseous precursor to the film too far uphill, by a mean 1.6 to 1.9 eV a molecule (47% to 57% of the mean size). Their spread doesn't show this error, and how it's shared among the steps is unknown.", "A random 162 steps were searched again on PET-MAD alone, about three times as hard and from another seed. In rev-vdW-DF2 its top was over 0.1 eV lower (about 14% of a typical barrier) in 24, and that much higher in 11. Only 10 of the lower ones were converged saddles that lead to the products, and those were at most 0.5 eV lower.", "As a test of the program alone, VASP made r²SCAN+rVV10 single points on the same structures for 1099 steps of smaller fragments without spin. Its barriers differed from our DFT code's by a mean 0.004 eV (0.6% of their mean size), and by at most 0.03."], "outcome": "On the lowest proposed path DFT found no saddle, and its start relaxed straight to the products. The top is no stationary point: DFT relaxed it with its reacting coordinates held where PET-MAD's path was highest, and with springs on any other bond within the adsorbate that was about to part.", "top_above_the_reactants_eV": {"r²SCAN+rVV10": 0.03, "optB88-vdW": 0.04, "RPBE": 0.06}, "reaction_energy_eV": {"rev-vdW-DF2": -1.06, "r²SCAN+rVV10": -1.13, "optB88-vdW": -1.05, "RPBE": -1.07, "range": "0.08 eV, 7% of their mean size (0.08 eV without RPBE)", "signs": "agree"}, "rates": {"about": "By transition-state theory, at kT/h over the highest in free energy of the top and the two sides, with no tunnelling, diffusion or count of equivalent paths. Where two fragments meet, a constant is per site, and is to be multiplied by both coverages. The adsorbate's atoms vibrate harmonically on a rigid slab, with imaginary modes and those under 50 cm⁻¹ raised to that, which understates the entropy of what is loosely bound.", "°C": [200, 300, 400], "forward": {"rev-vdW-DF2_zero_point_change_to_the_top_eV": -0.02, "rev-vdW-DF2_prefactor_over_the_top_at_300_°C_per_s": "2.9e+12", "log10_rate_constant_per_s": {"rev-vdW-DF2": [11.9, 12.1, 12.1], "r²SCAN+rVV10": [12.3, 12.4, 12.4], "optB88-vdW": [12.3, 12.3, 12.4], "RPBE": [12.0, 12.1, 12.2], "range": [0.4, 0.3, 0.3], "range_without_RPBE": [0.4, 0.3, 0.3]}}, "backward": {"rev-vdW-DF2_zero_point_change_to_the_top_eV": -0.02, "rev-vdW-DF2_prefactor_over_the_top_at_300_°C_per_s": "2.6e+12", "log10_rate_constant_per_s": {"rev-vdW-DF2": [0.6, 2.7, 4.2], "r²SCAN+rVV10": [0.3, 2.4, 3.9], "optB88-vdW": [1.0, 3.0, 4.4], "RPBE": [0.5, 2.6, 4.1], "range": [0.7, 0.6, 0.5], "range_without_RPBE": [0.7, 0.6, 0.5]}}}, "in_rev-vdW-DF2": {"apart": {"IrO3*": "Ir to 4 Ir; O to 1 Ir (×3)", "IrO2*": "Ir to 4 Ir; O to 1 Ir (×2)", "O*": "O to 2 Ir"}, "along_the_path": {"top": {"eV_against_the_top_on_the_structures_mesh": 0.0, "parting_Ir1–O2_Å": 2.28, "bonded": "Ir to 2 Ir; O to 2 Ir (×2)"}, "after": {"eV_against_the_top_on_the_structures_mesh": -0.89, "parting_Ir1–O2_Å": 4.0, "bonded": "Ir to 4 Ir; O to 2 Ir (×2)"}}, "at_the_top": {"bonds_to_the_slab_Å": {"Ir1–Ir(s)": [2.42, 2.42], "O2–Ir(s)": [2.03, 2.03], "O3–Ir(s)": [2.1, 2.1]}, "own_bonds_Å": {"Ir1–O2": 2.28, "Ir1–O3": 2.02, "Ir1–O4": 1.73}, "bader_charge_e": -1.11, "bader_charges_e": {"Ir1": 1.08, "O2": -0.77, "O3": -0.81, "O4": -0.6}, "work_function_eV": {"clean": 5.81, "with_it": 6.23}, "d_band_centre_of_the_bonded_atoms_when_clean_eV": -2.02, "largest_move_of_a_slab_atom_Å": 0.2, "wavenumbers_cm-1": "32 103 109 156 171 263 336 371 375 426 452 871", "structure_Å": "Ir1 0.00 0.00 1.88; O2 0.00 -2.24 1.47; O3 0.00 1.98 1.51; O4 0.00 -0.39 3.57; Ir(s) -1.56 -0.11 0.03; Ir(s) 1.56 -0.11 0.03; Ir(s) -1.40 -2.81 0.10; Ir(s) 1.40 -2.81 0.10; Ir(s) -1.41 2.61 0.09; Ir(s) 1.41 2.61 0.09"}}, "notes": ["Another path has a saddle in rev-vdW-DF2, at +0.16 eV from this top."], "run_times": ["a search for a fragment's poses with the learned potential PET-MAD (84 atoms): 479 s on 16 vCPUs (Intel Xeon).", "a search for a step's saddles with the learned potential PET-MAD (84 atoms): 1,595 s on 16 vCPUs (AMD EPYC).", "rev-vdW-DF2 search for a saddle and its ends in our DFT code, with the learned potential PET-MAD choosing the steps, 2 runs (84 atoms): 1,481 to 1,753 s each on 16 vCPUs (Intel Xeon).", "rev-vdW-DF2 relaxation of a slab in our DFT code (80 atoms): 58 s on 16 vCPUs (Intel Xeon).", "rev-vdW-DF2 single point on a slab in our DFT code, with a search for lower electronic states, 3 runs (80 to 84 atoms): 29 to 889 s each on 16 vCPUs (AMD EPYC, Intel Xeon).", "r²SCAN+rVV10 single point on a slab in our DFT code, with a search for lower electronic states, 2 runs (80 to 84 atoms): 193 to 736 s each on 16 vCPUs (AMD EPYC, Intel Xeon).", "optB88-vdW single point on a slab in our DFT code, with a search for lower electronic states, 2 runs (80 to 84 atoms): 49 to 257 s each on 16 vCPUs (AMD EPYC, Intel Xeon).", "RPBE single point on a slab in our DFT code, with a search for lower electronic states, 2 runs (80 to 84 atoms): 56 to 103 s each on 16 vCPUs (AMD EPYC, Intel Xeon).", "searches for saddles and their ends with a learned potential, and not DFT (84 atoms): 9 s on one shared H100.", "rev-vdW-DF2 force constants of an adsorbate by finite differences in our DFT code (84 atoms): 730 s on 16 vCPUs (AMD EPYC)."]}